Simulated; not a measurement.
{"material": "amorphous Hf₈₁Si₁₉ oxynitride with 36% N", "family": "amorphous high-κ oxides", "design": {"base": "Hf", "second": "Si", "second_percent": 19, "third": null, "third_percent": 0, "fourth": null, "fourth_percent": 0, "nitrogen": 36}, "nominal_atomic_percent": {"Hf": 30.06, "N": 22.64, "O": 40.25, "Si": 7.05}, "method": "One cell of this glass, which learned potentials quenched from the melt and DFT then relaxed. One cell's values scatter about the glass's. Springs kept the hot anions from pairing. So fast a quench leaves more disorder than a real glass has, and the composition may really crystallise or unmix. VASP then calculated the cells in r²SCAN+rVV10 at one k-point, without spin. A cell counts as relaxed if no force is over 0.15 eV/Å. A learned potential proposes how the ions follow a strain or a field, and directions in which it slides are pinned. That can leave one cell's modulus a fifth too high. The moduli are Voigt's averages, an upper bound. Neighbours are counted within 1.32 times the cation's usual distance to its three nearest anions, and their means are over the cations. The mean bond length averages each kind of bond's median. The formation energy is from the elements' crystals and molecules, whose runs had their own cutoff and k-meshes, with no correction. The electrons' responses are plain r²SCAN's. The spectrum is of independent electrons on a finer mesh, with the empty bands raised by HSE06's shift. Tauc's line is fitted where α is 30,000 to 200,000 per cm, and no gap is given where it ends well below the cells' lowest transitions. The index is at 633 nm, from ε∞ in a finite field, with that spectrum's dispersion.", "check_against_measurements": {"summary": "Against measurements on dense films and bulk glasses of oxides and oxynitrides, this method's mean error, and its root-mean-square error in a change, were: density 1% low and 5% (45 cases); Young's modulus 18% low and 21% (29 cases); index 1% high and 3% (34 cases); dielectric constant κ 3% low and 37% (76 cases); Tauc gap 13% low and 23% (31 cases, and 1 with no value). Over amorphous materials of all sorts, they were 1% high and 2% for 50 bond lengths, and 1% high and 13% for 53 coordination numbers. No formation energy or thermal conductivity was compared.", "properties": {"density": {"bar": "met", "least_change_taken_as_resolved": "12%"}, "Young's modulus": {"bar": "missed, with an error in a change of 21% (23% among films), against a bar of 11% and 64% for predicting no change", "least_change_taken_as_resolved": "26%"}, "refractive index": {"bar": "missed, with an error in a change of 4.1% among films, against a bar of 3.5% and 19% for predicting no change", "least_change_taken_as_resolved": "7%"}, "dielectric constant κ": {"bar": "missed, with an error in a change of 37% (45% among films), against a bar of 15% and 90% for predicting no change", "least_change_taken_as_resolved": "57%"}, "Tauc gap": {"bar": "missed, with an error in a change of 23%, against a bar of 9% and 39% for predicting no change", "least_change_taken_as_resolved": "26%"}, "mean bond length": {"bar": "missed, with an error in a change of 2.7% among films, against a bar of 2% and 22% for predicting no change", "least_change_taken_as_resolved": "4%"}, "mean coordination number": {"bar": "missed, with an error in a change of 13% (15% among films), against a bar of 10% and 69% for predicting no change", "least_change_taken_as_resolved": "17%"}}}, "atoms_in_the_cell": {"Hf": 30, "N": 22, "O": 39, "Si": 6}, "density_g_per_cm3": 8.758, "youngs_modulus_gpa": 144.051, "mean_coordination": 5.694, "mean_bond_length_angstrom": 2.074, "formation_energy_ev_per_atom": -2.828, "bulk_modulus_gpa": 122.872, "shear_modulus_gpa": 55.209, "failures": [], "structure_from_the_learned_potential": {"cubic_cell_side_angstrom": 10.722, "positions_angstrom": {"Hf": [[8.429, 8.099, 9.486], [8.771, 3.565, 7.725], [0.765, 8.022, 10.16], [9.839, 8.761, 6.812], [9.672, 2.454, 1.806], [0.664, 5.249, 1.909], [0.273, 8.33, 2.415], [7.088, 3.059, 4.87], [0.545, 4.315, 9.627], [2.832, 5.726, 6.832], [8.493, 10.004, 1.358], [0.059, 0.248, 4.323], [5.558, 6.099, 4.702], [3.87, 5.678, 2.142], [4.46, 0.279, 5.58], [9.818, 0.895, 9.234], [7.31, 4.69, 10.38], [5.366, 3.267, 7.433], [10.296, 3.268, 4.95], [2.319, 10.098, 8.071], [6.034, 7.622, 1.05], [1.699, 0.262, 0.503], [7.521, 0.525, 6.918], [3.524, 8.894, 2.616], [7.797, 9.134, 4.185], [5.485, 0.875, 2.308], [5.701, 8.435, 7.27], [8.895, 6.022, 4.351], [1.651, 2.806, 7.125], [5.404, 10.333, 9.998]], "N": [[1.046, 1.14, 2.63], [0.847, 6.038, 0.033], [6.108, 2.667, 3.077], [8.038, 3.587, 1.204], [1.842, 9.12, 1.193], [10.562, 2.631, 8.268], [5.739, 5.03, 1.211], [4.251, 10.474, 3.659], [1.468, 4.135, 5.355], [3.542, 9.328, 6.381], [4.849, 7.273, 2.935], [0.884, 9.661, 6.403], [3.376, 0.238, 9.869], [5.193, 8.23, 9.266], [3.945, 4.998, 4.167], [3.047, 1.243, 7.4], [9.554, 0.873, 0.528], [9.677, 9.652, 3.126], [0.773, 10.41, 9.432], [5.938, 1.788, 6.108], [9.069, 4.64, 5.848], [9.808, 8.545, 0.513]], "O": [[3.751, 5.922, 8.626], [1.926, 7.163, 5.817], [7.18, 10.652, 2.966], [8.548, 2.184, 6.059], [10.075, 4.192, 3.197], [6.86, 4.199, 8.474], [1.747, 9.076, 3.982], [10.24, 7.714, 8.539], [7.635, 7.945, 7.592], [7.23, 9.285, 10.592], [8.901, 10.261, 5.631], [6.268, 0.893, 0.509], [3.581, 3.826, 6.835], [7.459, 6.664, 10.493], [3.175, 2.233, 4.242], [3.442, 1.499, 1.556], [2.253, 2.851, 9.388], [4.903, 9.394, 1.176], [2.27, 3.751, 2.626], [10.042, 6.584, 2.692], [0.355, 3.461, 0.781], [7.228, 4.93, 3.552], [8.889, 10.062, 8.253], [1.328, 4.917, 7.881], [3.904, 6.899, 0.4], [7.998, 1.766, 8.496], [0.611, 1.649, 5.707], [5.96, 10.439, 8.047], [6.162, 4.47, 5.893], [6.317, 9.799, 5.642], [7.457, 8.199, 2.305], [9.396, 1.76, 3.736], [9.23, 4.698, 9.413], [4.902, 2.367, 9.166], [2.031, 6.585, 2.539], [9.653, 7.701, 5.162], [7.252, 7.233, 4.788], [4.782, 6.842, 6.353], [2.525, 8.16, 9.033]], "Si": [[3.418, 1.753, 9.065], [6.712, 4.002, 2.208], [2.762, 3.867, 4.34], [3.85, 7.25, 9.52], [2.467, 2.002, 2.734], [2.097, 8.744, 5.608]]}}, "structure_relaxed_by_dft": {"cubic_cell_side_angstrom": 10.697, "positions_angstrom": {"Hf": [[8.431, 8.069, 9.483], [8.73, 3.601, 7.714], [0.771, 8.019, 10.114], [9.797, 8.707, 6.795], [9.704, 2.449, 1.833], [0.669, 5.272, 1.932], [0.168, 8.36, 2.337], [7.076, 3.001, 4.826], [0.55, 4.325, 9.62], [2.832, 5.717, 6.78], [8.321, 10.095, 1.33], [0.053, 0.198, 4.369], [5.571, 6.052, 4.705], [3.86, 5.638, 2.135], [4.459, 0.259, 5.554], [9.81, 0.903, 9.201], [7.304, 4.672, 10.362], [5.349, 3.228, 7.419], [10.272, 3.254, 4.974], [2.345, 10.061, 8.05], [6.017, 7.585, 1.04], [1.663, 0.287, 0.515], [7.53, 0.523, 6.91], [3.477, 8.82, 2.589], [7.79, 9.103, 4.17], [5.433, 0.843, 2.298], [5.715, 8.395, 7.225], [8.89, 5.991, 4.312], [1.672, 2.794, 7.132], [5.411, 10.3, 9.962]], "N": [[1.015, 1.172, 2.619], [0.846, 6.061, 0.054], [6.056, 2.641, 3.049], [8.054, 3.582, 1.231], [1.798, 9.112, 1.167], [10.534, 2.67, 8.241], [5.735, 5.015, 1.21], [4.22, 10.415, 3.64], [1.48, 4.133, 5.378], [3.513, 9.294, 6.343], [4.843, 7.226, 2.922], [0.855, 9.654, 6.382], [3.373, 0.211, 9.863], [5.17, 8.23, 9.219], [3.933, 4.996, 4.181], [3.097, 1.242, 7.397], [9.568, 0.894, 0.521], [9.605, 9.715, 3.074], [0.774, 10.377, 9.396], [5.937, 1.761, 6.077], [9.065, 4.657, 5.857], [9.737, 8.571, 0.472]], "O": [[3.766, 5.887, 8.595], [1.878, 7.147, 5.779], [7.128, 10.659, 3.023], [8.533, 2.194, 6.071], [10.08, 4.223, 3.244], [6.827, 4.189, 8.465], [1.682, 9.113, 3.957], [10.235, 7.68, 8.508], [7.647, 7.911, 7.551], [7.176, 9.207, 10.544], [8.902, 10.249, 5.617], [6.446, 0.754, 0.573], [3.588, 3.815, 6.815], [7.434, 6.639, 10.47], [3.171, 2.213, 4.241], [3.435, 1.512, 1.546], [2.252, 2.808, 9.395], [4.859, 9.379, 1.174], [2.276, 3.763, 2.643], [9.967, 6.584, 2.624], [0.382, 3.501, 0.805], [7.208, 4.886, 3.557], [8.871, 10.028, 8.235], [1.372, 4.908, 7.897], [3.906, 6.887, 0.399], [7.987, 1.77, 8.479], [0.629, 1.641, 5.706], [5.954, 10.405, 8.016], [6.164, 4.416, 5.889], [6.31, 9.758, 5.63], [7.417, 8.232, 2.285], [9.348, 1.791, 3.752], [9.207, 4.707, 9.41], [4.938, 2.313, 9.19], [2.05, 6.615, 2.528], [9.602, 7.729, 5.077], [7.236, 7.203, 4.75], [4.76, 6.819, 6.336], [2.521, 8.125, 8.997]], "Si": [[3.438, 1.726, 9.073], [6.693, 3.97, 2.195], [2.767, 3.855, 4.358], [3.85, 7.218, 9.486], [2.449, 2.01, 2.729], [2.054, 8.732, 5.574]]}}, "run_times": ["melt and quench on the learned potential PET-MAD-S 1.6 (with VASP's single points, to correct its pressure), 6 runs (97 atoms): 3,283 to 7,360 s each on 4 vCPUs (AMD EPYC, Intel Xeon).", "r²SCAN+rVV10 relaxation in VASP, 6 runs (97 atoms): 333 to 913 s each on 16 vCPUs (AMD EPYC, Intel Xeon).", "r²SCAN response to a field in VASP, 4 runs (97 atoms): 1,292 to 2,498 s each on 16 vCPUs (AMD EPYC, Intel Xeon).", "r²SCAN+rVV10 force constants in VASP, 4 runs (97 atoms): 396 to 633 s each on 16 vCPUs (AMD EPYC).", "r²SCAN+rVV10 elastic constants in VASP, 6 runs (97 atoms): 822 to 1,423 s each on 16 vCPUs (AMD EPYC).", "HSE06 levels in VASP, 4 runs (97 atoms): 200 to 269 s each on 16 vCPUs (AMD EPYC).", "r²SCAN optical spectrum in VASP, 4 runs (97 atoms): 669 to 1,073 s each on 16 vCPUs (AMD EPYC, Intel Xeon)."]}